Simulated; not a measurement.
{"formula": "LaRhAl", "space_group": "Pnma", "property": "Bader charges", "method": {"name": "r²SCAN, with Bader's analysis of the density", "program": "our DFT code", "known_error": "In our tests on over 100 crystals, our DFT code's and VASP's mean charges of an element differed by 0.01 e in the median, and by about 0.3 e at most, in perchlorates, where our DFT code's match a calculation with all the electrons."}, "notes": ["A Bader charge is not an oxidation state: in a salt it's usually smaller, and in an alloy it also counts how the atoms share the space.", "Our own script averages the atoms' charges, and gives any maximum of the density on a bond between two like atoms of a non-metal or metalloid to those atoms.", "Electrons between the atoms, as in an electride, count as an atom's unless the density has a maximum there."], "caution": "The crystal's structure or ground state is in some doubt; see the notes after the results.", "structure": {"cell": {"a": 7.12, "b": 4.321, "c": 8.191}, "sites": [["La", "4c", 0.0448, 0.25, 0.179], ["Rh", "4c", 0.2696, 0.25, 0.8858], ["Al", "4c", 0.1256, 0.25, 0.5592]], "relaxed_in": "r²SCAN", "starting_structure": "a calculated one from the Alexandria database"}, "values": {"mean_charges_e": {"La": 1.3, "Rh": -2.23, "Al": 0.93}, "mean_basin_volumes_Å3": {"La": 21.7, "Rh": 28.3, "Al": 12.9}}, "ground_state": {"method": "r²SCAN", "program": "our DFT code", "energy_above_hull_meV_per_atom": 6, "magnetic_order": "none"}, "notes_on_the_results": {"notes": ["The remaining notes are on the crystal's structure and ground state.", "The crystal lies 6 meV per atom above another structure of this formula, one from the Materials Project in space group Pnma too but with its atoms arranged differently."]}, "run_times": {"this_property": ["Our DFT code, r²SCAN single point with Bader charges (12 atoms, 360 k-points): 16 s on 16 vCPUs (AMD EPYC)."]}}